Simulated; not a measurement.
{"formula": "SrTiSi2O7", "space_group": "Cmcm", "property": "vacancy", "of": {"defect": "Sr vacancy", "charge": 0}, "method": {"name": "r²SCAN supercell, relaxed in a fixed cell", "program": "dft", "known_error": "In 25 pure metals the vacancy's energy was 0.3 eV from the measured one on average and up to 1.1 eV off, and five vacancies other than O's in compounds with a gap were 0.2 to 1.1 eV too low; no alloy or metallic compound was checked, and of magnetic compounds only two oxides, whose O vacancies were 0.3 and 0.9 eV too high."}, "notes": ["It is in a supercell of 88 atoms that repeats every 10.5 Å.", "In the compound the chemical potential of Sr is at most its element's, and wherever it is lower, the vacancy costs less by as much.", "Only the neutral defect was calculated, though in a crystal with a gap a charged one may cost less.", "The remaining notes are on the crystal's structure and ground state.", "In a wide-gap oxide of Ti, V, Nb, Ta, Mo or W, the gap in r²SCAN is typically 0 to 15% below the measured edge of absorption, by our tests."], "caution": "Some of these results are doubtful; see the notes after them.", "values": {"formation_energy_with_its_atom_put_in_its_element_eV": 11.43, "the_same_with_no_atom_moved_eV": 12.29, "element_as": "fcc Sr (space group Fm-3m, ferromagnetic in r²SCAN, unlike the real metal; the moments lower that metal by about 8 meV per Sr atom)", "change_of_net_moment_muB": null}, "structure": {"cell": {"a": 5.352, "b": 14.462, "c": 7.083}, "sites": [["Sr", "4c", 0, 0.3011, 0.25], ["Ti", "4c", 0, 0.6085, 0.25], ["Si", "8f", 0, 0.1092, 0.5251], ["O", "4a", 0, 0, 0], ["O", "4c", 0, 0.4934, 0.25], ["O", "4c", 0, 0.8606, 0.25], ["O", "16h", 0.25, 0.154, 0.0622]], "relaxed_in": "r²SCAN", "starting_structure": "a calculated one from the Materials Project"}, "ground_state": {"method": "r²SCAN", "program": "dft", "energy_above_hull_meV_per_atom": 13, "magnetic_order": "none"}, "notes_on_the_results": {"notes": ["Relaxing moves the nearest atoms: 11 O by 0.03 to 0.15 Å outwards.", "It has no moment. A state with 2.0 μB lies 0.05 eV lower in this cell. It was set aside, since it lies higher once each has its estimated correction for band filling. That estimate is rough for such a vacancy, so its moment is unsure. The crystal's gap in r²SCAN is 4.25 eV, and the vacancy leaves 2.0 holes in the valence band or near it. Electrons or holes crowd the band of so small a cell, and an estimate of that, 0.15 eV, has been taken off the energy. Even so, the vacancy's energy can lie 0.5 eV from a lone one's.", "Many real oxides, nitrides and halides trap a hole on one or two anions beside a cation's vacancy, and a functional without exact exchange tends to spread it. So such a vacancy's empty levels may lie much deeper in the gap, and nothing here shows that it is a shallow acceptor.", "A learned potential (PET-OMat) gave DFT its first guess, and found no other low minimum by pushing the atoms around this vacancy. Four further starting structures for DFT had a new bond between two of the vacancy's anions. Those gave no clearly lower form. Also relaxed: the same site from a starting structure with bonded anions, 1.06 eV higher (its largest move is O's 1.98 Å and its shortest new contact is O–O at 1.47 Å); the same site from a starting structure with bonded anions, 1.24 eV higher (its largest move is O's 0.64 Å and its shortest new contact is O–O at 1.50 Å)."]}, "run_times": {"this_property": ["The learned potential PET-OMat, relaxations of a supercell with a vacancy (87 atoms, 1 defect position): 3.6 min on 16 vCPUs (AMD EPYC).", "r²SCAN relaxation in a fixed cell, 9 runs (9 k-points): from 26 s (88 atoms, 6 steps) to 1.9 min (87 atoms, spin-polarised, 5 steps) on 16 vCPUs, summing to 11 min.", "r²SCAN single point, 12 runs (87 atoms): from 24 s to 2.1 min (both of those: 9 k-points, spin-polarised) on 16 vCPUs, summing to 10 min.", "r²SCAN single point, 2 runs (22 atoms): 9 s (36 k-points) and 14 s (72 k-points) on 4 vCPUs (Intel Xeon 6975P-C).", "Together these used 6.6 vCPU-hours.", "Its runs, timed or not, include those on the perfect crystal, but not any shared ones behind its element's energy."]}}